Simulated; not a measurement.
{"fragment": "CCCC", "formula": "C4", "face": "NbSi₂(10-12)", "about": "Part of a survey of atoms and small clusters of C, B, Si and P, some with N or O, which a precursor or co-reactant might leave in the thermal atomic layer deposition of NbSi2 on itself. The slab was cut from the crystal at rev-vdW-DF2's lattice (a = 4.810, c = 6.607 Å), and is 7.6 Å thick, with its lowest 52% of atoms held and Si outermost. In rev-vdW-DF2 it had the lowest surface energy, by only 1 to 3%, of 24 endings of 6 low-index faces that aren't polar, each in its smallest cell, at chemical potentials midway between those of the film's equilibria with its two neighbouring solids. In rev-vdW-DF2's tests of this slab with Cl, CO and an adatom, a finer k-mesh than the energies' moved an energy of adsorption by up to 0.006 eV (0.5%), a wider cell (where the site was the same) by 0.01 eV (1.0%), and more held layers by 0.03 eV (2.5%), where the percentages are of those energies' mean size.", "method": "Plane-wave PAW DFT. rev-vdW-DF2 made the structures and vibrations, from starts that learned potentials proposed, and r²SCAN+rVV10, optB88-vdW and RPBE are single points on those structures. optB88-vdW is close kin to rev-vdW-DF2, so their agreement shows little, and RPBE has no dispersion, so it binds large fragments too weakly. A star marks what is adsorbed. Each fragment is alone in its cell on a clean face, where a film that grows is crowded and rough. Energies are electronic, with no zero-point energy unless they say so. The slab is Nb27Si60, with its lowest 45 atoms held, in a cell of 1.53 nm² by 22.5 Å, with a dipole correction. Its k-mesh is 2×2 shifted for structures and 3×3 shifted for energies, which are extrapolated from a Gaussian smearing of 0.2 eV. Each energy had a search for lower electronic states. rev-vdW-DF2's also tested for a magnet, and the other methods have spin only where it found one. Free molecules and solids were relaxed in rev-vdW-DF2 too, in cells and meshes of their own, and each method has one cutoff for them and the slab. Atoms count as bonded within 1.22 times the sum of their covalent radii plus 0.1 Å, and hollows of different stacking aren't told apart. Wavenumbers are with the slab held still, so by the reduced mass the stretch of a bond to one of its atoms is too low, by up to about half where that atom is much the lighter.", "search": "The learned potential PET-MAD relaxed 112 starts, which were made by docking it at random sites. It then tried 64 changes to the lowest. Another learned potential relaxed 144 more starts. DFT relaxed 2 of the proposed structures.", "known_errors": ["Against 9 binding energies of H, O and small molecules on Ru, Rh and Ir, derived from measurements, the mean absolute error was 0.33 eV (29% of the mean size) in rev-vdW-DF2, 0.49 (43%) in r²SCAN+rVV10, 0.33 (29%) in optB88-vdW and 0.29 (25%) in RPBE. In rev-vdW-DF2, all of them were too strong. RPBE's error is mostly that of NH₃ and two alkanes, which it binds too weakly or not at all. In rev-vdW-DF2, 7 differences between them of over 0.2 eV (0.61 on average) were 25% off, and 100% had the right sign. So rev-vdW-DF2 missed our pass mark (0.2 eV and 25%, with differences under 50% off and 85% right in sign). Trends between faces are barely tested. No measured case had a halogen, a precursor or a large ligand, or was on Mo or a compound.", "No measured case had B, Si, P, a bare cluster or a C–C scission, and the error in an energy of formation grows with each atom.", "A random 75 early fragments were searched again, about three times as hard and from another seed. In rev-vdW-DF2 that found a state over 0.1 eV lower (3% of a mean formation energy) in 6 of them, by at most 0.8 eV. The larger ones among them had had about 50 to 65 starts on PET-MAD, where later ones have 112."], "formation_energy_eV": {"reaction": "4 CH4(g) → CCCC* + 8 H2(g)", "rev-vdW-DF2": 5.52, "r²SCAN+rVV10": 6.22, "optB88-vdW": 5.5, "RPBE": 6.85, "range": "1.35 eV, 22% of their mean size (0.72 eV without RPBE)", "signs": "agree"}, "formation_energy_per_atom_eV": {"rev-vdW-DF2": 1.38, "r²SCAN+rVV10": 1.55, "optB88-vdW": 1.38, "RPBE": 1.71}, "in_rev-vdW-DF2": {"bonded": "C to 1 Nb and 2 Si (×2); C to 1 Nb and 1 Si; C to 2 Nb", "bonds_to_the_slab_Å": {"C1–Si(s)": [1.83, 1.89], "C1–Nb(s)": [2.4], "C2–Si(s)": [1.86], "C2–Nb(s)": [2.29], "C3–Nb(s)": [2.24, 2.5], "C4–Si(s)": [1.81, 1.93], "C4–Nb(s)": [2.35]}, "own_bonds_Å": {"C1–C2": 1.44, "C2–C3": 1.48, "C3–C4": 1.46}, "bader_charge_e": -4.37, "bader_charges_e": {"C1": -1.57, "C2": -0.8, "C3": -0.42, "C4": -1.58}, "work_function_eV": {"clean": 4.98, "with_it": 4.97}, "d_band_centre_of_the_bonded_atoms_when_clean_eV": 0.6, "largest_move_of_a_slab_atom_Å": 0.56, "wavenumbers_cm-1": "367 391 453 468 519 607 661 791 860 1028 1093 1166", "poses_and_their_eV_above_it_on_the_structures_mesh": [["C to 1 Nb and 2 Si (×2); C to 1 Nb and 1 Si; C to 2 Nb", 0.0], ["C to 2 Nb and 1 Si; C to 1 Nb and 1 Si (×2); C to 1 Nb and 2 Si", 0.31]], "structure_Å": "C1 0.00 0.00 0.35; C2 1.35 -0.48 0.48; C3 2.43 0.53 0.34; C4 1.82 1.85 0.26; Nb(s) 1.30 0.49 -1.60; Si(s) -1.36 -0.77 -0.59; Si(s) -0.11 1.88 0.34; Si(s) 2.01 -2.06 -0.24; Nb(s) 4.22 -0.56 -1.02; Si(s) 2.40 3.32 -0.63"}, "run_times": ["a search for a fragment's poses with the learned potential PET-MAD (91 atoms): 403 s on 16 vCPUs (Intel Xeon).", "relaxations with a learned potential, and not DFT (91 atoms): 21 s on one shared H100.", "rev-vdW-DF2 relaxation of a slab, 3 runs (87 to 91 atoms): 33 to 306 s each on 16 vCPUs (AMD EPYC, Intel Xeon).", "rev-vdW-DF2 single point on a slab, with a search for lower electronic states, 3 runs (87 to 91 atoms): 16 to 204 s each on 16 vCPUs (AMD EPYC).", "r²SCAN+rVV10 single point on a slab, with a search for lower electronic states, 2 runs (87 to 91 atoms): 126 to 188 s each on 16 vCPUs (AMD EPYC).", "optB88-vdW single point on a slab, with a search for lower electronic states, 2 runs (87 to 91 atoms): 36 to 60 s each on 16 vCPUs (AMD EPYC, Intel Xeon).", "RPBE single point on a slab, with a search for lower electronic states, 2 runs (87 to 91 atoms): 31 to 76 s each on 16 vCPUs (AMD EPYC, Intel Xeon).", "rev-vdW-DF2 force constants of an adsorbate by finite differences in the DFT code (91 atoms): 336 s on 16 vCPUs (AMD EPYC)."]}